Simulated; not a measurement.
{"formula": "WMnPt4", "space_group": "P4/mmm", "property": "magnetocrystalline anisotropy and orbital moments", "method": {"name": "r²SCAN with spin–orbit coupling, in the projected form, by second variation, summed by tetrahedra", "program": "dft", "known_error": "On 20 ferromagnetic metals in our tests, given their measured structures and orders, it had the measured easy direction for 16 and the anisotropy constant within a factor of two for 10, but another order can reverse its sign. r²SCAN has no unique form for spins that can tilt. On 60 random magnets with small cells, in the DFT code but with smearing, older PAW data and coarser k-meshes, the spin–orbit part in its multicollinear form, which we trust less, differed from the projected form's by a median of 21%, and had the other sign for 6. In the projected form, second variation came within 10% of self-consistent runs for 56 of the 58 of those that had both."}, "notes": ["In the calculated order, spins are opposed in all of the Mn–Mn pairs at 2.78 Å and in none at 3.93 Å. The real crystal's pattern can be another.", "With so heavy an element, second variation can be a third off a self-consistent result.", "The anisotropy is for 0 K, and includes the dipolar energy. We haven't tested the orbital moments against measurements.", "An element's sites are numbered as they come in the structure.", "The remaining notes are on the crystal's structure and ground state.", "r²SCAN can give a metal moments that are too large, or that the real one lacks, and can choose the wrong order."], "values": {"anisotropy_constant_MJ_per_m3": 2.27, "anisotropy_energy_meV_per_magnetic_atom": 1.3, "easy_axis": "c", "direction_is_clear_of_the_k_point_error": true, "orbital_moments_μB": {"spins along c": {"Mn": 0.038, "Pt2": 0.005}, "spins along a": {"Mn": 0.034, "Pt2": 0.014}}}, "structure": {"cell": {"a": 2.776, "c": 11.736}, "sites": [["W", "1a", 0, 0, 0], ["Mn", "1d", 0.5, 0.5, 0.5], ["Pt", "2g", 0, 0, 0.3429], ["Pt", "2h", 0.5, 0.5, 0.1623]], "relaxed_in": "r²SCAN", "starting_structure": "a calculated one from the Alexandria database"}, "ground_state": {"method": "r²SCAN", "program": "dft", "energy_above_hull_meV_per_atom": 43, "magnetic_order": "antiferromagnetic"}, "notes_on_the_results": {"notes": ["Spin–orbit coupling is added to the collinear state by second variation. In r²SCAN the spin moments within atomic spheres are Mn ±3.96, Pt2 ±0.05 μB.", "The easy axis is c. Spins at right angles to it, along a, cost 1.28 meV per magnetic atom more, so K = 2.27 MJ/m³, to within about 0.16 from the k-points and how they are summed.", "In meV per magnetic atom, the energy along a less that along c is made of +1.38 from spin–orbit coupling in second variation with smearing, −0.18 from removing the smearing and +0.08 from the dipolar fields between the atoms (without a sample's shape). Half the change in each element's spin–orbit energy is W +0.09, Mn −0.69, Pt +1.76. That splits what two elements cause together equally between them, and would add up to the first part if second order were exact.", "Orbital moments are means over a site's atoms, projected on orthogonalised (Löwdin) atomic orbitals, in second variation, and positive where parallel to the atom's spin.", "The dipolar part is summed over the spin density of the run without spin–orbit coupling. It leaves out each atom's field on itself, taking an atom to be all the points that lie nearest to it.", "In its projected form, r²SCAN sees the spin density only along the direction that is being tested, so a tilt of the spins away from that direction has no exchange field.", "The finest k-mesh has 5,400 points. The directions' energies are summed on it by tetrahedra, which have no smearing but converge more slowly with the k-mesh. The density, the spin and orbital moments and the elements' shares have a Gaussian smearing of 0.1 eV. The PAW data and the cutoff, of 627 eV, are the defaults of the DFT code."]}, "run_times": {"this_property": ["r²SCAN single point (12 atoms, 200 k-points, spin-polarised): 56 s on 4 vCPUs (Intel Xeon).", "NumPy and SciPy, dipolar sum over the spin density: 13 s on 4 vCPUs (Intel Xeon).", "r²SCAN single point with force-theorem magnetic anisotropy, continued from the converged state, 2 runs (12 atoms, 200 k-points, spin-polarised): 12 min (1,600-point k-mesh for the non-self-consistent bands) and 25 min (5,400-point k-mesh for the non-self-consistent bands) on 4 vCPUs (Intel Xeon).", "Together these used 2.6 vCPU-hours."]}}